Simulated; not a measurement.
{"material": "amorphous Zr₅₉Si₃₁La₁₀ oxide", "family": "amorphous high-κ oxides", "design": {"base": "Zr", "second": "La", "second_percent": 10, "third": "Si", "third_percent": 31, "fourth": null, "fourth_percent": 0, "nitrogen": 0}, "nominal_atomic_percent": {"La": 3.39, "O": 66.1, "Si": 10.51, "Zr": 20.0}, "method": "One cell of this glass, which learned potentials quenched from the melt and DFT then relaxed. One cell's values scatter about the glass's. Springs kept the hot anions from pairing. So fast a quench leaves more disorder than a real glass has, and the composition may really crystallise or unmix. VASP then calculated the cells in r²SCAN+rVV10 at one k-point, without spin. A cell counts as relaxed if no force is over 0.15 eV/Å. A learned potential proposes how the ions follow a strain or a field, and directions in which it slides are pinned. That can leave one cell's modulus a fifth too high. The moduli are Voigt's averages, an upper bound. Neighbours are counted within 1.32 times the cation's usual distance to its three nearest anions, and their means are over the cations. The mean bond length averages each kind of bond's median. The formation energy is from the elements' crystals and molecules, whose runs had their own cutoff and k-meshes, with no correction. The electrons' responses are plain r²SCAN's. The spectrum is of independent electrons on a finer mesh, with the empty bands raised by HSE06's shift. Tauc's line is fitted where α is 30,000 to 200,000 per cm, and no gap is given where it ends well below the cells' lowest transitions. The index is at 633 nm, from ε∞ in a finite field, with that spectrum's dispersion.", "check_against_measurements": {"summary": "Against measurements on dense films and bulk glasses of oxides and oxynitrides, this method's mean error, and its root-mean-square error in a change, were: density 1% low and 5% (45 cases); Young's modulus 18% low and 21% (29 cases); index 1% high and 3% (34 cases); dielectric constant κ 3% low and 37% (76 cases); Tauc gap 13% low and 23% (31 cases, and 1 with no value). Over amorphous materials of all sorts, they were 1% high and 2% for 50 bond lengths, and 1% high and 13% for 53 coordination numbers. No formation energy or thermal conductivity was compared.", "properties": {"density": {"bar": "met", "least_change_taken_as_resolved": "12%"}, "Young's modulus": {"bar": "missed, with an error in a change of 21% (23% among films), against a bar of 11% and 64% for predicting no change", "least_change_taken_as_resolved": "26%"}, "refractive index": {"bar": "missed, with an error in a change of 4.1% among films, against a bar of 3.5% and 19% for predicting no change", "least_change_taken_as_resolved": "7%"}, "dielectric constant κ": {"bar": "missed, with an error in a change of 37% (45% among films), against a bar of 15% and 90% for predicting no change", "least_change_taken_as_resolved": "57%"}, "Tauc gap": {"bar": "missed, with an error in a change of 23%, against a bar of 9% and 39% for predicting no change", "least_change_taken_as_resolved": "26%"}, "mean bond length": {"bar": "missed, with an error in a change of 2.7% among films, against a bar of 2% and 22% for predicting no change", "least_change_taken_as_resolved": "4%"}, "mean coordination number": {"bar": "missed, with an error in a change of 13% (15% among films), against a bar of 10% and 69% for predicting no change", "least_change_taken_as_resolved": "17%"}}}, "known_limit": "In the comparison with measurements, five of nine films with much La or Zr had a calculated κ of 1.6 to 1.8 times the measured one, though two of LaLuO₃ had a third too little. So a rise in κ that comes from adding either may not be real.", "atoms_in_the_cell": {"La": 4, "O": 66, "Si": 10, "Zr": 20}, "density_g_per_cm3": 4.967, "youngs_modulus_gpa": 119.952, "mean_coordination": 5.941, "mean_bond_length_angstrom": 2.077, "formation_energy_ev_per_atom": -3.478, "static_dielectric_constant": 18.725, "refractive_index": 2.021, "tauc_gap_ev": 5.305, "bulk_modulus_gpa": 117.518, "shear_modulus_gpa": 45.099, "electronic_dielectric_constant": 3.971, "hse06_gap_between_levels_at_gamma_ev": 5.309, "failures": [], "structure_from_the_learned_potential": {"cubic_cell_side_angstrom": 10.808, "positions_angstrom": {"La": [[1.691, 1.035, 0.088], [9.604, 5.718, 10.415], [4.296, 7.628, 1.986], [0.378, 8.087, 5.151]], "O": [[6.231, 9.929, 4.75], [1.717, 8.548, 8.025], [5.942, 5.204, 1.797], [5.829, 0.519, 2.215], [7.66, 2.784, 7.673], [8.314, 10.636, 1.354], [9.872, 7.288, 3.346], [5.459, 4.324, 9.981], [1.323, 1.191, 3.39], [3.954, 1.657, 1.085], [10.305, 2.864, 4.596], [9.911, 1.103, 6.612], [3.181, 3.128, 9.451], [8.121, 3.903, 0.092], [7.733, 5.621, 3.752], [6.353, 2.832, 1.167], [2.214, 4.942, 7.88], [3.299, 9.893, 1.564], [1.092, 4.973, 3.728], [2.253, 6.751, 5.565], [9.794, 4.389, 8.408], [10.797, 5.768, 6.181], [6.403, 8.142, 8.468], [0.874, 0.263, 8.642], [9.987, 9.254, 6.95], [8.822, 8.959, 9.297], [6.602, 5.488, 7.557], [4.02, 6.886, 7.708], [8.758, 1.431, 9.571], [10.527, 1.861, 1.193], [0.87, 9.256, 3.104], [1.377, 5.218, 10.099], [5.615, 1.009, 6.573], [5.148, 3.424, 7.529], [9.195, 6.67, 8.012], [9.099, 10.361, 4.655], [7.991, 1.826, 3.211], [6.445, 3.632, 5.316], [5.386, 6.886, 4.376], [0.725, 2.815, 9.547], [4.005, 4.689, 5.425], [9.217, 7.696, 0.824], [6.678, 10.506, 9.961], [5.374, 1.698, 9.48], [2.907, 1.483, 6.881], [3.606, 5.497, 2.836], [0.708, 3.098, 6.879], [3.419, 8.628, 4.073], [7.798, 10.369, 7.07], [0.615, 7.546, 10.126], [8.288, 7.629, 5.425], [3.89, 6.87, 10.307], [5.754, 8.871, 0.731], [4.908, 2.875, 3.423], [3.441, 10.542, 9.573], [4.048, 0.599, 4.612], [4.272, 9.504, 6.533], [1.656, 6.751, 1.788], [9.39, 3.814, 2.342], [1.811, 3.935, 1.593], [7.543, 8.387, 2.913], [2.367, 2.947, 4.864], [1.539, 10.346, 5.695], [8.49, 4.561, 6.192], [0.369, 9.887, 0.284], [7.052, 6.109, 10.52]], "Si": [[1.808, 3.98, 9.166], [2.058, 5.304, 2.445], [9.578, 5.355, 7.114], [5.088, 10.61, 5.611], [8.293, 7.199, 3.811], [6.599, 4.55, 0.44], [5.211, 2.041, 2.063], [9.207, 10.519, 6.239], [6.889, 4.035, 6.897], [4.763, 3.132, 9.095]], "Zr": [[8.525, 3.624, 4.147], [7.523, 10.468, 3.304], [7.006, 0.965, 8.436], [4.874, 10.693, 0.189], [0.483, 2.978, 2.776], [8.553, 2.097, 1.132], [4.297, 2.59, 5.62], [4.06, 7.479, 5.726], [1.806, 4.725, 5.769], [0.025, 9.242, 9.165], [1.063, 1.545, 5.579], [5.572, 6.468, 9.053], [2.346, 6.804, 9.066], [2.585, 10.32, 3.419], [8.029, 8.195, 7.399], [2.635, 10.444, 7.665], [0.228, 8.207, 1.537], [10.019, 2.388, 8.249], [5.429, 4.989, 3.786], [7.733, 9.011, 0.28]]}}, "structure_relaxed_by_dft": {"cubic_cell_side_angstrom": 10.751, "positions_angstrom": {"La": [[1.662, 1.138, 0.052], [9.662, 5.556, 10.457], [4.227, 7.572, 1.961], [0.34, 8.081, 5.124]], "O": [[6.231, 9.859, 4.735], [1.693, 8.472, 7.906], [5.949, 5.122, 1.772], [5.781, 0.491, 2.22], [7.577, 2.766, 7.68], [8.237, 10.515, 1.305], [9.825, 7.23, 3.313], [5.363, 4.259, 9.928], [1.322, 1.227, 3.527], [3.882, 1.653, 1.118], [10.325, 2.956, 4.725], [9.875, 1.162, 6.61], [3.004, 3.049, 9.258], [8.103, 3.797, 0.083], [7.69, 5.57, 3.755], [6.313, 2.758, 1.13], [2.495, 4.971, 7.704], [3.236, 9.829, 1.539], [1.126, 4.952, 3.684], [2.263, 6.797, 5.48], [9.596, 4.347, 8.375], [0.025, 5.72, 6.207], [6.52, 8.098, 8.709], [0.899, 0.269, 8.562], [9.942, 9.245, 6.918], [8.819, 9.047, 9.212], [6.554, 5.504, 7.511], [4.103, 6.998, 7.667], [8.633, 1.377, 9.619], [10.472, 1.784, 1.308], [0.869, 9.226, 3.094], [1.139, 5.142, 9.58], [5.597, 1.019, 6.542], [5.098, 3.431, 7.469], [9.212, 6.698, 8.015], [9.084, 10.322, 4.631], [7.966, 1.782, 3.233], [6.416, 3.596, 5.304], [5.377, 6.899, 4.228], [0.541, 2.796, 9.601], [4.045, 4.768, 5.344], [9.185, 7.643, 0.735], [6.585, 10.466, 9.915], [5.218, 1.673, 9.406], [2.931, 1.438, 6.851], [3.602, 5.404, 2.739], [0.921, 3.172, 7.216], [3.445, 8.652, 4.068], [7.748, 10.346, 7.032], [0.724, 7.54, 10.129], [8.263, 7.573, 5.426], [3.83, 6.724, 10.262], [5.677, 8.773, 0.691], [4.895, 2.861, 3.416], [3.41, 10.401, 9.525], [4.05, 0.626, 4.579], [4.305, 9.458, 6.51], [1.651, 6.727, 1.75], [9.358, 3.802, 2.386], [1.675, 3.947, 1.484], [7.5, 8.306, 2.898], [2.387, 2.982, 4.929], [1.535, 10.313, 5.662], [8.424, 4.572, 6.174], [0.361, 9.889, 0.274], [7.047, 5.987, 10.459]], "Si": [[1.618, 3.821, 8.674], [2.048, 5.271, 2.368], [9.51, 5.364, 7.113], [5.082, 10.561, 5.565], [8.253, 7.145, 3.805], [6.576, 4.45, 0.414], [5.17, 2.016, 2.062], [9.164, 10.512, 6.214], [6.836, 4.034, 6.881], [4.61, 3.112, 9.014]], "Zr": [[8.495, 3.587, 4.176], [7.505, 10.371, 3.264], [6.846, 0.948, 8.385], [4.802, 10.607, 0.212], [0.48, 2.98, 2.836], [8.51, 1.986, 1.126], [4.312, 2.604, 5.571], [4.099, 7.443, 5.651], [1.873, 4.814, 5.714], [0.071, 9.199, 9.117], [1.121, 1.549, 5.673], [5.534, 6.419, 9.062], [2.338, 6.731, 8.946], [2.564, 10.298, 3.399], [8.007, 8.18, 7.411], [2.665, 10.326, 7.635], [0.232, 8.211, 1.486], [9.8, 2.346, 8.335], [5.458, 4.978, 3.738], [7.645, 8.88, 0.161]]}}, "run_times": ["melt and quench on the learned potential PET-MAD-S 1.6 (with VASP's single points, to correct its pressure), 6 runs (98 to 103 atoms): 5,881 to 10,558 s each on 4 vCPUs (AMD EPYC).", "r²SCAN+rVV10 relaxation in VASP, 6 runs (98 to 103 atoms): 426 to 1,078 s each on 16 vCPUs (AMD EPYC).", "r²SCAN response to a field in VASP, 4 runs (98 to 103 atoms): 1,697 to 3,085 s each on 16 vCPUs (AMD EPYC).", "r²SCAN+rVV10 force constants in VASP, 4 runs (98 to 103 atoms): 647 to 1,164 s each on 16 vCPUs (AMD EPYC).", "r²SCAN+rVV10 elastic constants in VASP, 6 runs (98 to 103 atoms): 601 to 1,430 s each on 16 vCPUs (AMD EPYC, Intel Xeon).", "HSE06 levels in VASP, 4 runs (98 to 103 atoms): 223 to 343 s each on 16 vCPUs (AMD EPYC).", "r²SCAN optical spectrum in VASP, 4 runs (98 to 103 atoms): 633 to 920 s each on 16 vCPUs (AMD EPYC, Intel Xeon)."]}